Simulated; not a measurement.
{"formula": "Li2MnScSe4", "space_group": "P2/m", "property": "relaxed structure and formation energy", "method": {"name": "r²SCAN", "program": "dft", "known_error": "On magnetic metals in our tests, it missed measured formation enthalpies by 0.08 eV per atom and volumes by 2% on average. Its competing phases and elements may have used any of our builds. Put on one zero, their energies agreed within 0.13 meV per atom in nine of ten, but about one magnetic run in fifty ended in another state."}, "notes": ["A learned potential took the relaxation's first steps, and DFT finished it. No distortion of lower symmetry was looked for, except any that an order of spins or orbitals brings, so the crystal may be unstable against one.", "The hull is built from a list of measured and predicted phases of these elements, in the same method. Most of those were relaxed by a learned potential and then loosely by DFT, which in a few left the potential's cell as it was.", "In our tests the cohesive energies of 22 transition metals missed by 0.4 eV per atom on average, and a compound carries its elements' errors in proportion.", "The states at the Fermi level are averaged over about 0.1 eV.", "A label such as Li1 counts that element's sites, in the structure's order.", "Our list of phases has no other structure of this formula, so none was compared.", "Without a U, r²SCAN can turn an insulating sulfide or selenide with moments into a metal, as r²SCAN did GaV₄S₈ in our tests, though most such metals had no gap in HSE06 either.", "r²SCAN can give a metal moments that are too large, or that the real one lacks, and can choose the wrong order."], "values": {"formation_energy_eV_per_atom": -1.406, "energy_above_hull_meV_per_atom": 22, "cohesive_energy_eV_per_atom": 3.97, "band_gap_eV": 0.0, "states_at_fermi_level_per_eV_per_atom": 0.2, "unenhanced_sommerfeld_coefficient_mJ_per_K2_per_mol_of_atoms": 0.48, "density_g_per_cm3": 4.5, "volume_Å3_per_atom": 19.82, "magnetic_order": "ferromagnetic", "kind_of_order_is_decided_in_this_method": true, "net_moment_μB_per_formula_unit": 4.0, "dimensions_of_bonding": 3, "is_polar": false, "nearest_neighbours_Å": {"Mn–Se": 2.59, "Sc–Se": 2.68, "Li–Se": 2.71}, "neighbours": {"Li1": "6 Se (2 at 2.71 and 4 at 2.74 Å) [LiSe₆ octahedron, angles 85 to 95°]", "Li2": "6 Se (4 at 2.78 and 2 at 2.80 Å) [LiSe₆ octahedron, angles 87 to 93°]", "Mn": "6 Se (2 at 2.59 and 4 at 2.65 Å) [MnSe₆ octahedron]", "Sc": "6 Se (2 at 2.68 and 4 at 2.69 Å) [ScSe₆ octahedron]", "Se1": "2 Mn at 2.65 Å, 1 Sc at 2.68 Å and 3 Li (1 at 2.71 and 2 at 2.78 Å)", "Se2": "1 Mn at 2.59 Å, 2 Sc at 2.69 Å and 3 Li (2 at 2.74 and 1 at 2.80 Å)"}, "shortest_distances_of_other_pairs_Å": {"Li–Li": 3.78, "Mn–Sc": 3.78, "Mn–Mn": 3.81, "Sc–Sc": 3.81, "Li–Mn": 3.86, "Li–Sc": 3.86}, "lowest_mixture_of_other_formulas": [{"formula": "LiScSe2", "space_group": "R-3m", "share_of_atoms": 0.5, "formation_energy_eV_per_atom": -1.831, "structure_is_by_analogy": true}, {"formula": "Li2Se", "space_group": "Fm-3m", "share_of_atoms": 0.188, "formation_energy_eV_per_atom": -1.429, "structure_is_from": "the Materials Project"}, {"formula": "MnSe2", "space_group": "P-3m1", "share_of_atoms": 0.188, "formation_energy_eV_per_atom": -0.675, "structure_is_by_analogy": true}, {"formula": "MnSe", "space_group": "F-43m", "share_of_atoms": 0.125, "formation_energy_eV_per_atom": -0.94, "structure_is_from": "the Materials Project"}], "energy_above_that_mixture_meV_per_atom": 22}, "structure": {"cell": {"a": 6.535, "b": 3.809, "c": 6.723, "beta": 108.69}, "sites": [["Li", "1a", 0, 0, 0], ["Li", "1e", 0.5, 0.5, 0], ["Mn", "1f", 0, 0.5, 0.5], ["Sc", "1g", 0.5, 0, 0.5], ["Se", "2m", 0.2396, 0, 0.7376], ["Se", "2n", 0.2438, 0.5, 0.2629]], "relaxed_in": "r²SCAN", "before_relaxation": {"source": "a calculated one from the Alexandria database", "space_group": "P2/m", "cell": {"a": 6.531, "b": 3.811, "c": 6.744, "beta": 108.68}, "sites": [["Li", "1a", 0, 0, 0], ["Li", "1e", 0.5, 0.5, 0], ["Mn", "1f", 0, 0.5, 0.5], ["Sc", "1g", 0.5, 0, 0.5], ["Se", "2m", 0.2372, 0, 0.7366], ["Se", "2n", 0.2421, 0.5, 0.2619]]}}, "notes_on_the_results": {"notes": ["Through its 6 Se, Li1 shares edges with 6 Li, 4 Mn and 2 Sc, and corners with 6 Sc. Through its 6 Se, Li2 shares edges with 6 Li, 2 Mn and 4 Sc, and corners with 6 Mn. Through its 6 Se, Mn shares edges with 6 Li, 2 Mn and 4 Sc, and corners with 6 Li. Through its 6 Se, Sc shares edges with 6 Li, 4 Mn and 2 Sc, and corners with 6 Li.", "The formation energy is relative to bcc Li, antiferromagnetic δ-Mn (lower in r²SCAN than its usual form), hcp Sc (ferromagnetic in r²SCAN, unlike the real metal; the moments lower that metal by about 40 meV per Sc atom) and trigonal Se.", "The MnSe₂ in the mixture lies 46 meV per atom below a measured form, which is in space group Pa-3 (COD 1010097).", "The MnSe in the mixture lies 40 meV per atom below its usual form, which is in space group Fm-3m (COD 1541251).", "It has no gap, as the valence and conduction bands overlap, by at least 0.69 eV."]}, "run_times": {"relaxation_and_ground_state": ["The learned potential PET-OMat, first guess at the structure, which DFT may not use (8 atoms): 7 s on 4 vCPUs (AMD EPYC).", "r²SCAN single point, 2 runs (8 atoms, spin-polarised): 13 s (54 k-points) and 26 s (224 k-points, light settings) on 4 vCPUs (Intel Xeon).", "r²SCAN single point, 16 runs (spin-polarised): from 9 s (8 atoms, 240 k-points, light settings) to 60 s (32 atoms, 154 k-points) on 16 vCPUs (Intel Xeon), summing to 5.8 min.", "r²SCAN relaxation, 3 runs (spin-polarised): from 20 s (8 atoms, 240 k-points, 6 steps) to 87 s (32 atoms, 154 k-points, 4 steps) on 16 vCPUs (Intel Xeon), summing to 2.1 min.", "r²SCAN single point with band energies, 4 runs (8 atoms, 616 k-points, spin-polarised): from 21 s (bands at 11 k-points) to 30 s (bands at 384 k-points) on 16 vCPUs (Intel Xeon), summing to 1.7 min.", "Together these used 2.6 vCPU-hours."]}}